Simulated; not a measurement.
{"formula": "AgMnSnS4", "space_group": "Imma", "property": "band gap and magnetic moments under pressure", "method": {"name": "r²SCAN, from cells of slightly less and more volume with the shape and atoms relaxed, at 0 K", "program": "dft", "known_error": "In our tests of r²SCAN on nine mostly stiff crystals without moments, the gap's dE/d ln V was on average 1.0 eV from the measured one and its dE/dP 7 meV per GPa, though a soft crystal's error per GPa can be many times that, and those tests say nothing of a magnet's slopes."}, "notes": ["The slopes leave out spin–orbit coupling, which can change them.", "The remaining notes are on the crystal's structure and ground state.", "r²SCAN can choose the wrong magnetic order, or give one to a crystal that really has none."], "caution": "The crystal's structure or ground state is in some doubt; see the notes after the results.", "structure": {"cell": {"a": 7.153, "b": 7.399, "c": 11.099}, "sites": [["Ag", "4e", 0, 0.25, 0.6473], ["Mn", "4c", 0.25, 0.25, 0.25], ["Sn", "4a", 0, 0, 0], ["S", "8h", 0, 0.0335, 0.2354], ["S", "8i", 0.244, 0.25, 0.0084]], "relaxed_in": "r²SCAN", "starting_structure": "a calculated one from the Alexandria database"}, "values": {"gap_slope_with_pressure_meV_per_GPa": -22.4, "gap_slope_with_log_volume_eV": 1.54, "least_direct_gap_slope_with_log_volume_eV": 1.49, "log_moment_slope_with_log_volume": 0.42, "hydrostatic_bulk_modulus_GPa": 68.9}, "ground_state": {"method": "r²SCAN", "program": "dft", "energy_above_hull_meV_per_atom": 0, "band_gap_eV": 0.19, "band_gap_with_spin_orbit_eV": 0.19, "magnetic_order": "antiferromagnetic"}, "notes_on_the_results": {"notes": ["With 1% less and more volume (steps of 0.01 in ln V), and the shape and atoms relaxed, in the same magnetic order, the pressure changes by +0.71 and −0.67 GPa, which is a bulk modulus of 68.9 GPa. Each 1% of volume changes a by 0.36%, b by 0.21% and c by 0.42%.", "The r²SCAN gap changes by −16 meV when squeezed and by +15 meV when stretched, so dE/d ln V is 1.54 eV and dE/dP is −22.4 meV per GPa.", "The least direct gap changes by −15 meV when squeezed and by +15 meV when stretched, so its dE/d ln V is 1.49 eV and its dE/dP is −21.6 meV per GPa.", "The integral of the spin density's size, which is 0.63 μB per atom, changes by −0.42% when squeezed and by +0.41% when stretched, so d ln m/d ln V is 0.42.", "The remaining notes are on the crystal's structure and ground state.", "Calculated moments can open a gap as narrow as this crystal's in one that is really a metal, as r²SCAN's do in TaSe₂, though a real gap may also be wider."]}, "run_times": {"this_property": ["r²SCAN relaxation in a fixed cell, 6 runs (14 atoms, 128 k-points, spin-polarised): from 18 s (1 step) to 49 s (5 steps) on 16 vCPUs (AMD EPYC), summing to 3.5 min.", "r²SCAN single point with band energies, 3 runs (14 atoms, 128 k-points, bands at 114 k-points, spin-polarised): 33 to 39 s each on 16 vCPUs (AMD EPYC), summing to 1.8 min.", "Together these used 84 vCPU-minutes."]}}